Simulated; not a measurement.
{"formula": "BaNb2O6", "space_group": "C222_1", "property": "Raman spectrum", "method": {"name": "harmonic modes at Γ, from force constants, Born charges and Raman tensors by perturbation theory in r²SCAN, with Placzek's formula for a powder's areas at 532 nm and 300 K, off resonance", "program": "The DFT code, with our own scripts for the modes, their symmetries and their areas", "known_error": "In our tests on 40 insulators, half of 110 measured Raman lines were met within 1.4%, and nine in ten within 7%; the line of largest area was the one that is measured strongest in 8 of 10 crystals (whose spectra we took from memory), and no efficiency was set against a measured one."}, "notes": ["Strongest means of largest area. Widths aren't calculated, and a narrow line may stand taller.", "Only a few kinds of bond are examined in naming a mode's motion, so it may also stretch others.", "Polar modes are given at their transverse frequencies, with only the Raman area that is scattered within about 15 cm⁻¹ of those. Their longitudinal and oblique waves scatter at other frequencies, and are left out of the lines, the total and the shares.", "The remaining notes are on the crystal's structure and ground state.", "A real form can lie above another if it is made at high pressure or temperature. DFT can also misrank two forms, as r²SCAN puts rutile above anatase, and hcp Co above bcc.", "In a wide-gap oxide of Ti, V, Nb, Ta, Mo or W, the gap in r²SCAN is typically 0 to 15% below the measured edge of absorption, by our tests."], "caution": "Some of these results are doubtful; see the notes after them.", "structure": {"cell": {"a": 7.821, "b": 12.28, "c": 10.34}, "sites": [["Ba", "4b", 0, 0.0735, 0.25], ["Ba", "4b", 0, 0.6304, 0.25], ["Nb", "8c", 0.2284, 0.3617, 0.0722], ["Nb", "8c", 0.2318, 0.1431, 0.9228], ["O", "4a", 0.1979, 0, 0], ["O", "4a", 0.8089, 0, 0], ["O", "8c", -0.0003, 0.3799, 0.4649], ["O", "8c", -0.0021, 0.1589, 0.6146], ["O", "8c", 0.2197, 0.201, 0.3914], ["O", "8c", 0.2147, 0.4189, 0.25], ["O", "8c", 0.2191, 0.2035, 0.1078]], "relaxed_in": "r²SCAN", "starting_structure": "a measured one from the Crystallography Open Database"}, "values": {"lines_allowed_by_symmetry": 105, "strongest_line_cm-1": 647, "strongest_line_percent_of_area": 23, "strongest_line_efficiency_1e-9_per_cm_per_sr": 1100, "total_efficiency_1e-9_per_cm_per_sr": 4900, "lines": [{"frequency_cm-1": 42, "symmetry": "B1", "area_percent_of_strongest": null, "kinetic_energy_and_motion": "O 44%, Nb 38%, Ba 18%"}, {"frequency_cm-1": 62, "symmetry": "B2", "area_percent_of_strongest": "<1", "kinetic_energy_and_motion": "Nb 62%, Ba 35%"}, {"frequency_cm-1": 65, "symmetry": "A", "area_percent_of_strongest": 3, "kinetic_energy_and_motion": "Ba 97%"}, {"frequency_cm-1": 67, "symmetry": "B1", "area_percent_of_strongest": "<1", "kinetic_energy_and_motion": "Ba 91%"}, {"frequency_cm-1": 68, "symmetry": "B3", "area_percent_of_strongest": "<1", "kinetic_energy_and_motion": "Ba 95%"}, {"frequency_cm-1": 70, "symmetry": "B2", "area_percent_of_strongest": "<1", "kinetic_energy_and_motion": "Ba 61%, Nb 38%"}, {"frequency_cm-1": 78, "symmetry": "B3", "area_percent_of_strongest": "<1", "kinetic_energy_and_motion": "Ba 86%"}, {"frequency_cm-1": 78, "symmetry": "A", "area_percent_of_strongest": 4, "kinetic_energy_and_motion": "Ba 96%"}, {"frequency_cm-1": 79, "symmetry": "B1", "area_percent_of_strongest": "<1", "kinetic_energy_and_motion": "Ba 92%"}, {"frequency_cm-1": 85, "symmetry": "A", "area_percent_of_strongest": 22, "kinetic_energy_and_motion": "Nb 75%, O 23%"}, {"frequency_cm-1": 93, "symmetry": "B2", "area_percent_of_strongest": "<1", "kinetic_energy_and_motion": "Ba 61%, O 23%, Nb 16%"}, {"frequency_cm-1": 95, "symmetry": "B1", "area_percent_of_strongest": "<1", "kinetic_energy_and_motion": "Ba 48%, Nb 30%, O 22%"}, {"frequency_cm-1": 102, "symmetry": "B3", "area_percent_of_strongest": "<1", "kinetic_energy_and_motion": "Ba 67%, Nb 23%"}, {"frequency_cm-1": 108, "symmetry": "B1", "area_percent_of_strongest": "<1", "kinetic_energy_and_motion": "Ba 55%, Nb 34%"}, {"frequency_cm-1": 113, "symmetry": "B1", "area_percent_of_strongest": "<1", "kinetic_energy_and_motion": "Nb 55%, Ba 31%"}, {"frequency_cm-1": 117, "symmetry": "B3", "area_percent_of_strongest": "<1", "kinetic_energy_and_motion": "Ba 91%"}, {"frequency_cm-1": 120, "symmetry": "B2", "area_percent_of_strongest": "<1", "kinetic_energy_and_motion": "Nb 80%, O 19%"}, {"frequency_cm-1": 125, "symmetry": "A", "area_percent_of_strongest": 8, "kinetic_energy_and_motion": "Nb 90%"}, {"frequency_cm-1": 136, "symmetry": "B3", "area_percent_of_strongest": 1, "kinetic_energy_and_motion": "O 45%, Nb 40%"}, {"frequency_cm-1": 151, "symmetry": "B1", "area_percent_of_strongest": 7, "kinetic_energy_and_motion": "Nb 48%, O 47%"}, {"frequency_cm-1": 156, "symmetry": "B1", "area_percent_of_strongest": 3, "kinetic_energy_and_motion": "O 59%, Nb 30%"}, {"frequency_cm-1": 156, "symmetry": "B3", "area_percent_of_strongest": "<1", "kinetic_energy_and_motion": "Nb 52%, O 46%"}, {"frequency_cm-1": 159, "symmetry": "B2", "area_percent_of_strongest": 2, "kinetic_energy_and_motion": "O 64%, Nb 34%"}, {"frequency_cm-1": 163, "symmetry": "A", "area_percent_of_strongest": 30, "kinetic_energy_and_motion": "O 73%, Nb 24%"}, {"frequency_cm-1": 173, "symmetry": "B1", "area_percent_of_strongest": 5, "kinetic_energy_and_motion": "Nb 53%, O 39%"}, {"frequency_cm-1": 176, "symmetry": "B2", "area_percent_of_strongest": "<1", "kinetic_energy_and_motion": "O 75%, Nb 24%"}, {"frequency_cm-1": 180, "symmetry": "A", "area_percent_of_strongest": 12, "kinetic_energy_and_motion": "O 60%, Nb 40%"}, {"frequency_cm-1": 182, "symmetry": "B2", "area_percent_of_strongest": "<1", "kinetic_energy_and_motion": "O 92%"}, {"frequency_cm-1": 184, "symmetry": "B3", "area_percent_of_strongest": "<1", "kinetic_energy_and_motion": "O 77%, Nb 22%"}, {"frequency_cm-1": 189, "symmetry": "B1", "area_percent_of_strongest": 2, "kinetic_energy_and_motion": "O 65%, Nb 33%"}, {"frequency_cm-1": 193, "symmetry": "B2", "area_percent_of_strongest": 1, "kinetic_energy_and_motion": "O 53%, Nb 43%"}, {"frequency_cm-1": 210, "symmetry": "A", "area_percent_of_strongest": 6, "kinetic_energy_and_motion": "Nb 52%, O 48%"}, {"frequency_cm-1": 214, "symmetry": "B3", "area_percent_of_strongest": 2, "kinetic_energy_and_motion": "O 53%, Nb 44%"}, {"frequency_cm-1": 220, "symmetry": "A", "area_percent_of_strongest": 3, "kinetic_energy_and_motion": "O 76%, Nb 23%"}, {"frequency_cm-1": 229, "symmetry": "B3", "area_percent_of_strongest": "<1", "kinetic_energy_and_motion": "O 59%, Nb 39%"}, {"frequency_cm-1": 232, "symmetry": "B1", "area_percent_of_strongest": 1, "kinetic_energy_and_motion": "O 97%"}, {"frequency_cm-1": 234, "symmetry": "B2", "area_percent_of_strongest": 1, "kinetic_energy_and_motion": "O 80%, Nb 19%"}, {"frequency_cm-1": 239, "symmetry": "B2", "area_percent_of_strongest": "<1", "kinetic_energy_and_motion": "O 70%, Nb 29%"}, {"frequency_cm-1": 240, "symmetry": "A", "area_percent_of_strongest": 14, "kinetic_energy_and_motion": "O 58%, Nb 41%"}, {"frequency_cm-1": 243, "symmetry": "B3", "area_percent_of_strongest": "<1", "kinetic_energy_and_motion": "O 60%, Nb 39%"}, {"frequency_cm-1": 249, "symmetry": "B1", "area_percent_of_strongest": "<1", "kinetic_energy_and_motion": "O 65%, Nb 34%"}, {"frequency_cm-1": 262, "symmetry": "A", "area_percent_of_strongest": 7, "kinetic_energy_and_motion": "O 69%, Nb 31%"}, {"frequency_cm-1": 267, "symmetry": "B1", "area_percent_of_strongest": "<1", "kinetic_energy_and_motion": "O 77%, Nb 22%"}, {"frequency_cm-1": 275, "symmetry": "B3", "area_percent_of_strongest": "<1", "kinetic_energy_and_motion": "O 82%, Nb 17%"}, {"frequency_cm-1": 276, "symmetry": "B2", "area_percent_of_strongest": "<1", "kinetic_energy_and_motion": "O 64%, Nb 36%"}, {"frequency_cm-1": 276, "symmetry": "B1", "area_percent_of_strongest": 2, "kinetic_energy_and_motion": "O 79%, Nb 20%"}, {"frequency_cm-1": 279, "symmetry": "B3", "area_percent_of_strongest": "<1", "kinetic_energy_and_motion": "O 70%, Nb 28%"}, {"frequency_cm-1": 282, "symmetry": "B1", "area_percent_of_strongest": "<1", "kinetic_energy_and_motion": "O 83%, Nb 17%"}, {"frequency_cm-1": 282, "symmetry": "B2", "area_percent_of_strongest": "<1", "kinetic_energy_and_motion": "Nb 56%, O 44%"}, {"frequency_cm-1": 289, "symmetry": "A", "area_percent_of_strongest": 10, "kinetic_energy_and_motion": "O 72%, Nb 28%"}, {"frequency_cm-1": 292, "symmetry": "B2", "area_percent_of_strongest": "<1", "kinetic_energy_and_motion": "O 91%"}, {"frequency_cm-1": 303, "symmetry": "B3", "area_percent_of_strongest": "<1", "kinetic_energy_and_motion": "O 82%, Nb 17%"}, {"frequency_cm-1": 316, "symmetry": "A", "area_percent_of_strongest": 23, "kinetic_energy_and_motion": "O 94%"}, {"frequency_cm-1": 317, "symmetry": "B1", "area_percent_of_strongest": "<1", "kinetic_energy_and_motion": "O 92%"}, {"frequency_cm-1": 317, "symmetry": "B3", "area_percent_of_strongest": "<1", "kinetic_energy_and_motion": "O 81%, Nb 19%"}, {"frequency_cm-1": 318, "symmetry": "A", "area_percent_of_strongest": 36, "kinetic_energy_and_motion": "O 91%"}, {"frequency_cm-1": 320, "symmetry": "B2", "area_percent_of_strongest": "<1", "kinetic_energy_and_motion": "O 89%"}, {"frequency_cm-1": 326, "symmetry": "B3", "area_percent_of_strongest": "<1", "kinetic_energy_and_motion": "O 85%"}, {"frequency_cm-1": 329, "symmetry": "B1", "area_percent_of_strongest": 1, "kinetic_energy_and_motion": "O 68%, Nb 31%"}, {"frequency_cm-1": 338, "symmetry": "A", "area_percent_of_strongest": 2, "kinetic_energy_and_motion": "O 73%, Nb 27%"}, {"frequency_cm-1": 353, "symmetry": "A", "area_percent_of_strongest": "<1", "kinetic_energy_and_motion": "O 92%"}, {"frequency_cm-1": 361, "symmetry": "B3", "area_percent_of_strongest": "<1", "kinetic_energy_and_motion": "O 76%, Nb 24%"}, {"frequency_cm-1": 379, "symmetry": "B2", "area_percent_of_strongest": 1, "kinetic_energy_and_motion": "O 85%, Nb 15%"}, {"frequency_cm-1": 383, "symmetry": "B3", "area_percent_of_strongest": 1, "kinetic_energy_and_motion": "O 67%, Nb 33%"}, {"frequency_cm-1": 386, "symmetry": "B2", "area_percent_of_strongest": 1, "kinetic_energy_and_motion": "O 86%"}, {"frequency_cm-1": 389, "symmetry": "B1", "area_percent_of_strongest": "<1", "kinetic_energy_and_motion": "O 89%"}, {"frequency_cm-1": 394, "symmetry": "A", "area_percent_of_strongest": "<1", "kinetic_energy_and_motion": "O 81%, Nb 19%; stretches Nb–O"}, {"frequency_cm-1": 397, "symmetry": "B3", "area_percent_of_strongest": "<1", "kinetic_energy_and_motion": "O 68%, Nb 32%"}, {"frequency_cm-1": 404, "symmetry": "A", "area_percent_of_strongest": 5, "kinetic_energy_and_motion": "O 82%, Nb 18%"}, {"frequency_cm-1": 411, "symmetry": "B1", "area_percent_of_strongest": "<1", "kinetic_energy_and_motion": "O 92%; stretches Nb–O"}, {"frequency_cm-1": 427, "symmetry": "B1", "area_percent_of_strongest": "<1", "kinetic_energy_and_motion": "O 74%, Nb 25%; stretches Nb–O"}, {"frequency_cm-1": 435, "symmetry": "B3", "area_percent_of_strongest": "<1", "kinetic_energy_and_motion": "O 77%, Nb 23%"}, {"frequency_cm-1": 438, "symmetry": "B2", "area_percent_of_strongest": "<1", "kinetic_energy_and_motion": "O 98%; stretches Nb–O"}, {"frequency_cm-1": 439, "symmetry": "A", "area_percent_of_strongest": 2, "kinetic_energy_and_motion": "O 85%; stretches Nb–O"}, {"frequency_cm-1": 443, "symmetry": "B2", "area_percent_of_strongest": "<1", "kinetic_energy_and_motion": "O 96%"}, {"frequency_cm-1": 455, "symmetry": "B3", "area_percent_of_strongest": 2, "kinetic_energy_and_motion": "O 96%; stretches Nb–O"}, {"frequency_cm-1": 461, "symmetry": "B1", "area_percent_of_strongest": "<1", "kinetic_energy_and_motion": "O 90%; stretches Nb–O"}, {"frequency_cm-1": 468, "symmetry": "A", "area_percent_of_strongest": 3, "kinetic_energy_and_motion": "O 56%, Nb 43%"}, {"frequency_cm-1": 475, "symmetry": "B1", "area_percent_of_strongest": "<1", "kinetic_energy_and_motion": "O 89%; stretches Nb–O"}, {"frequency_cm-1": 476, "symmetry": "B2", "area_percent_of_strongest": "<1", "kinetic_energy_and_motion": "O 99%; stretches Nb–O"}, {"frequency_cm-1": 488, "symmetry": "A", "area_percent_of_strongest": "<1", "kinetic_energy_and_motion": "O 96%; stretches Nb–O"}, {"frequency_cm-1": 501, "symmetry": "B3", "area_percent_of_strongest": "<1", "kinetic_energy_and_motion": "O 76%, Nb 23%; stretches Nb–O"}, {"frequency_cm-1": 512, "symmetry": "A", "area_percent_of_strongest": "<1", "kinetic_energy_and_motion": "O 88%; stretches Nb–O"}, {"frequency_cm-1": 547, "symmetry": "B2", "area_percent_of_strongest": "<1", "kinetic_energy_and_motion": "O 98%; stretches Nb–O"}, {"frequency_cm-1": 559, "symmetry": "B3", "area_percent_of_strongest": "<1", "kinetic_energy_and_motion": "O 81%, Nb 19%; stretches Nb–O"}, {"frequency_cm-1": 561, "symmetry": "B1", "area_percent_of_strongest": "<1", "kinetic_energy_and_motion": "O 99%; stretches Nb–O"}, {"frequency_cm-1": 576, "symmetry": "B2", "area_percent_of_strongest": "<1", "kinetic_energy_and_motion": "O 95%; stretches Nb–O"}, {"frequency_cm-1": 578, "symmetry": "B3", "area_percent_of_strongest": "<1", "kinetic_energy_and_motion": "O 95%; stretches Nb–O"}, {"frequency_cm-1": 580, "symmetry": "B2", "area_percent_of_strongest": "<1", "kinetic_energy_and_motion": "O 84%, Nb 16%; stretches Nb–O"}, {"frequency_cm-1": 589, "symmetry": "B1", "area_percent_of_strongest": "<1", "kinetic_energy_and_motion": "O 96%; stretches Nb–O"}, {"frequency_cm-1": 596, "symmetry": "B1", "area_percent_of_strongest": "<1", "kinetic_energy_and_motion": "O 95%; stretches Nb–O"}, {"frequency_cm-1": 597, "symmetry": "B2", "area_percent_of_strongest": "<1", "kinetic_energy_and_motion": "O 91%; stretches Nb–O"}, {"frequency_cm-1": 602, "symmetry": "A", "area_percent_of_strongest": 91, "kinetic_energy_and_motion": "O 94%; stretches Nb–O"}, {"frequency_cm-1": 606, "symmetry": "B3", "area_percent_of_strongest": "<1", "kinetic_energy_and_motion": "O 95%; stretches Nb–O"}, {"frequency_cm-1": 626, "symmetry": "A", "area_percent_of_strongest": "<1", "kinetic_energy_and_motion": "O 84%, Nb 16%; stretches Nb–O"}, {"frequency_cm-1": 647, "symmetry": "A", "area_percent_of_strongest": 100, "kinetic_energy_and_motion": "O 97%; stretches Nb–O"}, {"frequency_cm-1": 649, "symmetry": "B1", "area_percent_of_strongest": "<1", "kinetic_energy_and_motion": "O 88%; stretches Nb–O"}, {"frequency_cm-1": 671, "symmetry": "B2", "area_percent_of_strongest": "<1", "kinetic_energy_and_motion": "O 85%; stretches Nb–O"}, {"frequency_cm-1": 763, "symmetry": "B3", "area_percent_of_strongest": "<1", "kinetic_energy_and_motion": "O 96%; stretches Nb–O"}, {"frequency_cm-1": 811, "symmetry": "B2", "area_percent_of_strongest": "<1", "kinetic_energy_and_motion": "O 96%; stretches Nb–O"}, {"frequency_cm-1": 815, "symmetry": "B1", "area_percent_of_strongest": "<1", "kinetic_energy_and_motion": "O 100%; stretches Nb–O"}, {"frequency_cm-1": 859, "symmetry": "B3", "area_percent_of_strongest": "<1", "kinetic_energy_and_motion": "O 93%; stretches Nb–O"}, {"frequency_cm-1": 863, "symmetry": "A", "area_percent_of_strongest": "<1", "kinetic_energy_and_motion": "O 95%; stretches Nb–O"}, {"frequency_cm-1": 898, "symmetry": "B1", "area_percent_of_strongest": "<1", "kinetic_energy_and_motion": "O 96%; stretches Nb–O"}, {"frequency_cm-1": 901, "symmetry": "B2", "area_percent_of_strongest": "<1", "kinetic_energy_and_motion": "O 96%; stretches Nb–O"}], "optical_modes_by_where_symmetry_allows_them": {"Raman": "25A", "Raman and infrared": "28B1 + 26B2 + 26B3"}, "mean_electronic_permittivity": 4.88}, "ground_state": {"method": "r²SCAN", "program": "dft", "energy_above_hull_meV_per_atom": 7, "magnetic_order": "none"}, "notes_on_the_results": {"notes": ["Its lines under 50 cm⁻¹ aren't counted among the strongest, in the shares or in the efficiencies. They lie close to the laser's own line, and their areas go nearly as the inverse square of an unsure frequency. As calculated, and in percent of the strongest line above 50 cm⁻¹, the area is 4 at 42 cm⁻¹.", "The line at 602 cm⁻¹ is 91% as strong as the strongest, so a small error could make them change places.", "In the vibration at 647 cm⁻¹, with the largest move of an atom taken as 0.1 Å, the first-order changes of length include −0.06 to +0.08 Å for Nb–O (1.84 to 2.20 Å long, and changing most at 1.98) and −0.10 to 0.00 Å for Ba–O (2.75 to 3.18 Å long, and changing most at 2.75).", "For the three strongest lines above 50 cm⁻¹, the sites with at least 15% of the kinetic energy are: O5 (35%) and O7 (34%) in the A line at 647 cm⁻¹; O4 (34%), O3 (28%) and O7 (17%) in the A line at 602 cm⁻¹; O7 (70%) in the A line at 318 cm⁻¹. An element's sites are numbered in the structure's order.", "A separate calculation of its harmonic spectrum, by frozen waves, found no imaginary mode at its own wavevectors.", "The remaining notes are on the crystal's structure and ground state.", "The crystal lies 7 meV per atom above another structure of this formula, a measured one (COD 1534920) in space group P2_1/c."]}, "run_times": {"this_property": ["r²SCAN DFPT Γ-point phonons, permittivity and Born charges with their ground state (36 atoms, 24 k-points, further k-points of its own for the field's response): 3.8 min on 16 vCPUs (AMD EPYC).", "r²SCAN DFPT Γ-point phonons with their ground state (36 atoms, 96 k-points): 6.4 min on 16 vCPUs (AMD EPYC).", "r²SCAN DFPT Raman tensors and χ⁽²⁾ with their ground state (36 atoms, 18 k-points, further k-points of its own for the field's response): 4.5 min on 16 vCPUs (AMD EPYC).", "Together these used 3.9 vCPU-hours."]}}